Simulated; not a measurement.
{"formula": "Cd2As2O7", "space_group": "C2/m", "property": "dielectric response", "method": {"name": "r²SCAN perturbation theory, at 0 K", "program": "dft", "known_error": "In our tests against measurements, in r²SCAN, electronic permittivities of main-group and closed-shell compounds were typically 4% too high (65 crystals)."}, "notes": ["The indices and the reflectance, at normal incidence, hold well below the gap and above the vibrations, and the polarisability is by Clausius and Mossotti's relation. A single permittivity is a mean over directions, and the single index and the reflectance follow from the mean electronic permittivity. The principal indices are listed lowest first, and the birefringence is their spread.", "Tensors have x along a and y in the plane of a and b, and a Born tensor is that of the atom at its site's listed position, with a row for each direction of the field. An element's sites are numbered in the structure's order.", "The listed frequencies are harmonic, at Γ and transverse, with each degenerate set given once, and a negative one is imaginary. Stability away from Γ wasn't calculated.", "The remaining notes are on the crystal's structure and ground state.", "A real form can lie above another if it is made at high pressure or temperature. DFT can also misrank two forms, as r²SCAN puts rutile above anatase, and hcp Co above bcc.", "The gap in r²SCAN is typically 20 to 30% too narrow, by our tests."], "caution": "Some of these results are doubtful; see the notes after them.", "values": {"static_permittivity": null, "electronic_permittivity": 3.42, "ionic_permittivity": null, "refractive_index": 1.85, "principal_refractive_indices": [1.83, 1.839, 1.877], "birefringence": 0.047, "reflectance_below_the_gap": 0.089, "electronic_polarisability_Å3_per_formula_unit": 16.1, "static_permittivity_tensor": null, "electronic_permittivity_tensor": [[3.51, 0, 0.04], [0, 3.38, 0], [0.04, 0, 3.36]], "born_charges_e": [{"site": "Cd", "mean": 2.56, "tensor": [[2.59, 0, 0.08], [0, 2.61, 0], [0.12, 0, 2.48]]}, {"site": "As", "mean": 3.9, "tensor": [[4.44, 0, -0.14], [0, 3.53, 0], [-0.22, 0, 3.73]]}, {"site": "O1", "mean": -2.19, "tensor": [[-4.35, 0, 0.91], [0, -0.98, 0], [0.93, 0, -1.26]]}, {"site": "O2", "mean": -1.81, "tensor": [[-1.69, 0, -0.64], [0, -1.47, 0], [-0.55, 0, -2.28]]}, {"site": "O3", "mean": -1.77, "tensor": [[-1.58, -0.06, 0.12], [0.04, -2.09, 0.7], [0.09, 0.72, -1.65]]}], "infrared_active_frequencies_cm-1": [-56, -44, 136, 138, 177, 241, 276, 311, 372, 401, 454, 784, 817, 836, 937], "permittivity_that_each_adds": null, "other_optical_frequencies_cm-1": [79, 114, 118, 144, 215, 278, 287, 316, 347, 354, 414, 470, 852, 854, 866], "highest_polar_longitudinal_frequency_cm-1": 990}, "structure": {"cell": {"a": 7, "b": 9.067, "c": 4.871, "beta": 101.73}, "sites": [["Cd", "4g", 0, 0.3039, 0], ["As", "4i", 0.227, 0, 0.41], ["O", "2c", 0, 0, 0.5], ["O", "4i", 0.3853, 0, 0.7168], ["O", "8j", 0.2355, 0.1544, 0.2236]], "relaxed_in": "r²SCAN", "starting_structure": "a measured one from the Crystallography Open Database"}, "ground_state": {"method": "r²SCAN", "program": "dft", "energy_above_hull_meV_per_atom": 7, "magnetic_order": "none"}, "notes_on_the_results": {"notes": ["The static permittivity is too unsure to count as a result. A vibration at Γ is imaginary, at 56i cm⁻¹, so in r²SCAN the crystal would distort, unless zero-point motion or heat holds it. The ions' response holds only at a minimum. Moving the atoms along the vibration at 56i cm⁻¹ would lower the space group to Cm. From the electrons and the real vibrations alone, the static permittivity would be 6.51 along b, and from 7.05 to 11.4 in the plane of a and c, with a mean of 8.32. That leaves out a polar vibration that came out imaginary or at zero, so a real crystal's value may be far higher for a field along that vibration's dipole.", "The lowest optical vibration's kinetic energy is 95% O, and the highest one's 98% O.", "By site, the lowest vibration's kinetic energy is 65% O1 and 27% O2.", "The structure's symmetry forbids piezoelectricity.", "The remaining notes are on the crystal's structure and ground state.", "The crystal lies 7 meV per atom above another structure of this formula, one built by analogy with a form of Cd₂V₂O₇, in space group P-1."]}, "run_times": {"this_property": ["r²SCAN DFPT Γ-point phonons, permittivity and Born charges with their ground state (11 atoms, 96 k-points, further k-points of its own for the field's response): 27 s on 16 vCPUs (AMD EPYC)."]}}